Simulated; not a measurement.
{"formula": "CrV(P2O7)2", "space_group": "P1", "property": "electric field gradients and quadrupole couplings", "method": {"name": "r²SCAN+U (U = 1 eV on Cr and 1 eV on V)", "program": "dft", "known_error": "In our tests on 74 crystals, none a known magnet or with a U, 83 quadrupole couplings lay typically 10% from the measured ones, but small ones can be far off, and in four salts with nearly degenerate d orbitals Fe's Mössbauer splittings were mostly 1.6 to 3 times too large."}, "notes": ["The gradients are for atoms at rest. Vzz is the tensor's principal value of largest size. A coupling is the size of eQVzz/h, for the isotope's tabulated quadrupole moment Q (Stone, IAEA, INDC(NDS)-0833, 2021). A site's number counts its element's sites in the structure's order.", "The gradients are those of the magnetic state, whose order, uneven filling of the orbitals or slight distortion can give a site a gradient or an asymmetry that the structure's symmetry forbids. Where it makes a site's atoms differ, the largest is given. An NQR line leaves out the hyperfine field of that order, which would split it.", "The remaining notes are on the crystal's structure and ground state.", "In our tests on oxides, the gap in r²SCAN with a U missed measured ones by 0.5 eV on average, and was about as often too wide as too narrow.", "r²SCAN+U can choose the wrong magnetic order, or give one to a crystal that really has none."], "caution": "Some of these results are doubtful; see the notes after them.", "values": {"sites": {"Cr": {"Vzz_1e21_V_per_m2": 0.67, "asymmetry": 0.45, "isotope": "53Cr", "quadrupole_coupling_size_MHz": 2.43, "highest_NQR_line_MHz": 1.26}, "V": {"Vzz_1e21_V_per_m2": -3.19, "asymmetry": 0.51, "Vzz_axis": "towards a neighbouring O", "isotope": "51V", "quadrupole_coupling_size_MHz": 4.02, "highest_NQR_line_MHz": 0.837}, "P1": {"Vzz_1e21_V_per_m2": 5.4, "asymmetry": 0.88}, "P2": {"Vzz_1e21_V_per_m2": 6.24, "asymmetry": 0.75}, "P3": {"Vzz_1e21_V_per_m2": -4.04, "asymmetry": 0.95}, "P4": {"Vzz_1e21_V_per_m2": -4.47, "asymmetry": 0.84}, "O1": {"Vzz_1e21_V_per_m2": 10.1, "asymmetry": 0.01, "isotope": "17O", "quadrupole_coupling_size_MHz": 6.24, "highest_NQR_line_MHz": 1.87}, "O2": {"Vzz_1e21_V_per_m2": 10.2, "asymmetry": 0.09, "isotope": "17O", "quadrupole_coupling_size_MHz": 6.3, "highest_NQR_line_MHz": 1.89}, "O3": {"Vzz_1e21_V_per_m2": 9.57, "asymmetry": 0.14, "isotope": "17O", "quadrupole_coupling_size_MHz": 5.93, "highest_NQR_line_MHz": 1.77}, "O4": {"Vzz_1e21_V_per_m2": 10.4, "asymmetry": 0.11, "isotope": "17O", "quadrupole_coupling_size_MHz": 6.45, "highest_NQR_line_MHz": 1.93}, "O5": {"Vzz_1e21_V_per_m2": 9.65, "asymmetry": 0.23, "isotope": "17O", "quadrupole_coupling_size_MHz": 5.98, "highest_NQR_line_MHz": 1.77}, "O6": {"Vzz_1e21_V_per_m2": 9.5, "asymmetry": 0.08, "isotope": "17O", "quadrupole_coupling_size_MHz": 5.88, "highest_NQR_line_MHz": 1.76}, "O7": {"Vzz_1e21_V_per_m2": 9.05, "asymmetry": 0.17, "isotope": "17O", "quadrupole_coupling_size_MHz": 5.6, "highest_NQR_line_MHz": 1.67}, "O8": {"Vzz_1e21_V_per_m2": 9.7, "asymmetry": 0.08, "isotope": "17O", "quadrupole_coupling_size_MHz": 6.01, "highest_NQR_line_MHz": 1.8}, "O9": {"Vzz_1e21_V_per_m2": 9.57, "asymmetry": 0.46, "isotope": "17O", "quadrupole_coupling_size_MHz": 5.93, "highest_NQR_line_MHz": 1.71}, "O10": {"Vzz_1e21_V_per_m2": 12.8, "asymmetry": 0.55, "isotope": "17O", "quadrupole_coupling_size_MHz": 7.94, "highest_NQR_line_MHz": 2.26}, "O11": {"Vzz_1e21_V_per_m2": 9.57, "asymmetry": 0.23, "isotope": "17O", "quadrupole_coupling_size_MHz": 5.92, "highest_NQR_line_MHz": 1.76}, "O12": {"Vzz_1e21_V_per_m2": 9.14, "asymmetry": 0.41, "isotope": "17O", "quadrupole_coupling_size_MHz": 5.65, "highest_NQR_line_MHz": 1.65}, "O13": {"Vzz_1e21_V_per_m2": 12.8, "asymmetry": 0.49, "isotope": "17O", "quadrupole_coupling_size_MHz": 7.95, "highest_NQR_line_MHz": 2.29}, "O14": {"Vzz_1e21_V_per_m2": 9.19, "asymmetry": 0.25, "isotope": "17O", "quadrupole_coupling_size_MHz": 5.69, "highest_NQR_line_MHz": 1.69}}}, "structure": {"cell": {"a": 4.787, "b": 6.928, "c": 7.894, "alpha": 89.52, "beta": 89.23, "gamma": 74.33}, "sites": [["Cr", "1a", -0.0024, 0.0011, -0.0006], ["V", "1a", 0.4315, 0.5405, 0.499], ["P", "1a", 0.4549, 0.1591, 0.7631], ["P", "1a", 0.6053, 0.7672, 0.1798], ["P", "1a", 0.8252, 0.7747, 0.6876], ["P", "1a", 0.9846, 0.3787, 0.2605], ["O", "1a", 0.0726, 0.7141, 0.5577], ["O", "1a", 0.08, 0.1901, 0.1628], ["O", "1a", 0.1806, 0.1029, 0.8035], ["O", "1a", 0.2467, 0.4441, 0.3223], ["O", "1a", 0.3647, 0.8072, 0.0554], ["O", "1a", 0.3858, 0.3471, 0.6462], ["O", "1a", 0.4916, 0.7397, 0.3621], ["O", "1a", 0.6252, 0.6359, 0.6727], ["O", "1a", 0.6338, 0.1822, 0.9122], ["O", "1a", 0.6457, -0.0062, 0.6335], ["O", "1a", 0.783, 0.3733, 0.4145], ["O", "1a", 0.7905, 0.9099, 0.1873], ["O", "1a", 0.8054, 0.5463, 0.1368], ["O", "1a", 0.9288, 0.7804, 0.8645]], "relaxed_in": "r²SCAN+U (U = 1 eV on Cr and 1 eV on V)", "starting_structure": "a calculated one from the Materials Project"}, "ground_state": {"method": "r²SCAN+U", "program": "dft", "energy_above_hull_meV_per_atom": 27, "magnetic_order": "ferromagnetic", "kind_of_order_is_decided_in_this_method": false}, "notes_on_the_results": {"notes": ["By Löwdin's projections, V's d orbitals hold 3.03 electrons, and dxy + dx²−y² − (dxz + dyz)/2 − dz² is −0.03, with z along the axis of Vzz. These counts move charge from anions to cations, so they compare only between sites with like neighbours, and to about 0.03 electron. A positive imbalance makes Vzz more positive, but uneven p orbitals, which aren't counted, often outweigh it.", "Where the asymmetry is near 1, Vzz's sign and axis say little.", "The remaining notes are on the crystal's structure and ground state.", "The magnetic order is undecided, since the lowest states are too close to rank with confidence.", "The gap depends on the order: in r²SCAN+U and on the same k-points, another state, with opposed spins and no net moment, has a gap that is 0.06 eV wider.", "The electrons with a U may settle in several states, and this is the lowest that a search found in this cell."]}, "run_times": {"this_property": ["r²SCAN+U single point with electric field gradients (20 atoms, 192 k-points, spin-polarised): 63 s on 16 vCPUs (AMD EPYC).", "r²SCAN+U single point (20 atoms, 192 k-points, spin-polarised): 78 s on 16 vCPUs (AMD EPYC).", "Together these used 38 vCPU-minutes."]}}